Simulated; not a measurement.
{"formula": "Fe3CoGa", "space_group": "Cm", "property": "magnetocrystalline anisotropy and orbital moments", "method": {"name": "r²SCAN with spin–orbit coupling, in the projected form, by second variation, summed by tetrahedra, without the spins' canting", "program": "dft", "known_error": "On 20 ferromagnetic metals in our tests, given their measured structures and orders, it had the measured easy direction for 16 and the anisotropy constant within a factor of two for 10, but another order can reverse its sign. r²SCAN has no unique form for spins that can tilt. On 60 random magnets with small cells, in the DFT code but with smearing, older PAW data and coarser k-meshes, the spin–orbit part in its multicollinear form, which we trust less, differed from the projected form's by a median of 21%, and had the other sign for 6."}, "notes": ["The anisotropy field is 2K/M, the magnetic hardness is √(K/μ₀M²), and the bound on the energy product is for a coercivity as large as that field.", "The anisotropy is for 0 K, and includes the dipolar energy. We haven't tested the orbital moments against measurements.", "An element's sites are numbered as they come in the structure.", "The remaining notes are on the crystal's structure and ground state.", "r²SCAN puts the magnetic metals Cr, Fe and Co too low in energy beside many of their compounds, so one that has been made can seem unstable, most of all where that element is among its competing phases.", "r²SCAN can give a metal moments that are too large, or that the real one lacks, and can choose the wrong order."], "values": {"anisotropy_constant_MJ_per_m3": 0.21, "anisotropy_energy_meV_per_magnetic_atom": 0.02, "easy_axis": "[−0.10 0 1]", "hard_axis": "[1 0 0.92]", "direction_is_clear_of_the_k_point_error": true, "anisotropy_field_T": 0.29, "magnetic_hardness_parameter": 0.28, "bound_on_the_energy_product_kJ_per_m3": 356, "spin_magnetisation_T": 1.85, "orbital_moments_μB": {"spins along [−0.10 0 1]": {"Fe1": 0.051, "Fe2": 0.061, "Fe3": 0.06, "Fe4": 0.051, "Fe5": 0.071, "Fe6": 0.056, "Co1": 0.07, "Co2": 0.071}, "spins along b": {"Fe1": 0.051, "Fe2": 0.065, "Fe3": 0.057, "Fe4": 0.055, "Fe5": 0.057, "Fe6": 0.053, "Co1": 0.067, "Co2": 0.067}}}, "structure": {"cell": {"a": 11.75, "b": 4.123, "c": 5.017, "beta": 100.32}, "sites": [["Fe", "2a", 0, 0, 0], ["Fe", "2a", 0.0096, 0, 0.5051], ["Fe", "2a", 0.2008, 0, 0.3994], ["Fe", "2a", 0.2046, 0, 0.9035], ["Fe", "2a", 0.4072, 0, 0.7891], ["Fe", "2a", 0.6092, 0, 0.1962], ["Co", "2a", 0.5982, 0, 0.6956], ["Co", "2a", 0.8002, 0, 0.0941], ["Ga", "2a", 0.4038, 0, 0.2786], ["Ga", "2a", 0.7993, 0, 0.6061]], "relaxed_in": "r²SCAN", "starting_structure": "a calculated one from the Alexandria database"}, "ground_state": {"method": "r²SCAN", "program": "dft", "energy_above_hull_meV_per_atom": 57, "magnetic_order": "ferromagnetic"}, "notes_on_the_results": {"notes": ["Spin–orbit coupling is added to the collinear state by second variation. In r²SCAN the spin moments within atomic spheres are Fe1 2.74, Fe2 2.82, Fe3 2.59, Fe4 2.91, Fe5 2.65, Fe6 2.86, Co1 1.92, Co2 1.58, Ga1 −0.09, Ga2 −0.08 μB. The magnetic atoms are taken to be those of Fe1, Fe2, Fe3, Fe4, Fe5, Fe6, Co1 and Co2.", "The easiest direction is [−0.10 0 1]. Spins along b cost 0.0196 meV per magnetic atom more, and along [1 0 0.92], the hardest, 0.0740. The barrier between the first two is K = 0.210 MJ/m³, to within about 0.041 from the k-points and how they are summed.", "In meV per magnetic atom, the energy along b less that along [−0.10 0 1] is made of +0.0196 from spin–orbit coupling in second variation with smearing, −0.0006 from removing the smearing and +0.0006 from the dipolar fields between the atoms (without a sample's shape). Half the change in each element's spin–orbit energy is Fe +0.0133, Co +0.0067, Ga −0.0008. That splits what two elements cause together equally between them, and would add up to the first part if second order were exact.", "Orbital moments are means over a site's atoms, projected on orthogonalised (Löwdin) atomic orbitals, in second variation, and positive where parallel to the atom's spin.", "The dipolar part is summed over the spin density of the run without spin–orbit coupling. It leaves out each atom's field on itself, taking an atom to be all the points that lie nearest to it. With touching spheres as the atoms, it would be +0.0005 meV per magnetic atom, in place of +0.0006.", "In its projected form, r²SCAN sees the spin density only along the direction that is being tested, so a tilt of the spins away from that direction has no exchange field. Symmetry lets the spins cant when they lie along some of these directions. The projected form leaves out the energy of that canting, which can exceed the whole anisotropy, and reverse its sign.", "The finest k-mesh has 3,072 points. The directions' energies are summed on it by tetrahedra, which have no smearing but converge more slowly with the k-mesh. The density, the spin and orbital moments and the elements' shares have a Gaussian smearing of 0.1 eV. The PAW data and the cutoff, of 561 eV, are the defaults of the DFT code."]}, "run_times": {"this_property": ["r²SCAN single point (10 atoms, 384 k-points, spin-polarised): 30 s on 8 vCPUs (Intel Xeon).", "NumPy and SciPy, dipolar sum over the spin density: 3 s on 8 vCPUs (Intel Xeon).", "r²SCAN single point with force-theorem magnetic anisotropy, continued from the converged state (10 atoms, 384 k-points, 3,072-point k-mesh for the non-self-consistent bands, spin-polarised): 6.1 min on 8 vCPUs (Intel Xeon).", "Together these used 53 vCPU-minutes."]}}